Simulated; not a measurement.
{"formula": "CdBe2Se3", "space_group": "Fdd2", "property": "point defect", "of": {"defect": "Li on Be's site", "site": ["Be", "8a", 0, 0, 0.4989]}, "method": {"name": "HSE06 supercell at one k-point, with the atoms held where r²SCAN left them after a search in PBEsol, and corrected for its size", "program": "VASP 6.6.1, with our DFT code for the band gap and the permittivities, and pydefect 0.10.1 for the correction", "known_error": "Only two deep acceptors' levels were checked, which were 0.06 and 0.13 eV deeper than measured; it binds localised holes less deeply than our study in r²SCAN, by up to 2 eV in the widest gaps."}, "notes": ["Only the nearest neighbours are listed, so longer bonds may be left out.", "The remaining notes are on the crystal's structure and ground state.", "The gap in r²SCAN is typically 20 to 30% too narrow, by our tests."], "caution": "Some of these results are doubtful; see the notes after them.", "structure": {"cell": {"a": 7.817, "b": 23.376, "c": 10.769}, "sites": [["Cd", "16b", 0.0056, 0.172, 0], ["Be", "8a", 0, 0, 0.0007], ["Be", "8a", 0, 0, 0.4989], ["Be", "16b", 0.0016, 0.1649, 0.4972], ["Se", "16b", 0.0033, 0.2635, 0.1389], ["Se", "16b", 0.0268, 0.4243, 0.6218], ["Se", "16b", 0.0283, 0.082, 0.6102]], "relaxed_in": "r²SCAN", "starting_structure": "a calculated one from the Alexandria database"}, "values": {"host_band_gap_eV": 3.34, "stable_charges": [0, -1], "further_charges_may_be_stable": true, "transition_levels": [{"charges": "0/-1", "above_valence_band_eV": null, "below_conduction_band_eV": null}]}, "ground_state": {"method": "r²SCAN", "program": "our DFT code", "energy_above_hull_meV_per_atom": 52, "magnetic_order": "none"}, "notes_on_the_results": {"notes": ["Charges from +1 to −1 were calculated, in a supercell of 72 atoms whose images lie 10.8 Å apart. There, at one mean-value k-point, away from Γ, VASP relaxed eleven defect structures with PBEsol, and then, with r²SCAN, the best at each charge that the defect held. A relaxation stops, often at its first step in the second functional, once it is predicted to gain under 4 meV more in the first or 8 meV in the second, and that gain is counted. One that runs out of steps may have up to 50 meV left. The size correction (after Kumagai and Oba) uses a static permittivity of 8.8 to 9.3 by axis. Of three sites it is on the one that is lowest at a charge of −1, by 0.34 and 0.41 eV in PBEsol. Its other charges were started only there, and on another site its levels may differ.", "VASP then ran HSE06 on two of the defect's structures and on the perfect cell, with the atoms held. Those are the states that were stable in r²SCAN or might become so, and the hybrid hasn't tested any other charge. The valence-band top is the perfect cell's highest level, moved by r²SCAN's step from its k-point to the true top, and the gap of 3.3 eV is HSE06's by our DFT code.", "As the Fermi level rises through the gap, the defect's charge goes from 0 to −1. (0/−1) isn't settled: at a charge of 0, the study in r²SCAN, with self-interaction taken out, traps its hole, and the hybrid binds it less than that study does, and by under 0.6 eV if at all, on a structure from that study. It isn't known whether the defect can turn positive.", "Counting from the valence-band top, the study from r²SCAN's energies, in the same gap, has (0/−1) at 0.37 eV. That study's energy at a charge of 0 isn't plain r²SCAN's, whose self-interaction tends to spread a carrier. The trapped hole's energy is taken from its orbital, as calculated in the same structure without that carrier.", "At a charge of −1, it has 4 Se at 2.47 to 2.52 Å, where Be had 4 Se at 2.27 to 2.33 Å.", "With self-interaction taken out, the study in r²SCAN traps a hole 0.37 eV from the valence-band top, at a charge of 0. Methods can differ by half an eV or more on such a carrier, even on one structure.", "These further numbers aren't settled. A state at a charge of 0 isn't counted, since a carrier is bound less than in r²SCAN with its self-interaction taken out. If it is counted, then by HSE06's own states, at 0 and −1, (0/−1) lies 0.09 eV above the valence-band top. The energy of so spread a hole depends on the cell. At its one k-point, the perfect crystal's highest filled level lies 0.14 eV below the valence-band top, and the hole gains up to 0.09 eV by exchange with itself.", "No starting structure put a second hole into the first one's distortion, so a state with two may lie lower than any here, which would deepen its level or add one.", "HSE06 often makes so wide a gap too narrow, by a few tenths of an eV or, in the widest, by over 2 eV, so levels may lie further from one edge or both than is given, and one just inside the true gap may be missed."]}, "run_times": {"this_property": ["Our DFT code, r²SCAN single point (24 atoms, 25 k-points): 26 s on 4 vCPUs (AMD EPYC).", "Our DFT code, HSE06 single point with band energies (24 atoms, 25 k-points, bands at 2 k-points): 4.1 min on 16 vCPUs (AMD EPYC).", "Our DFT code, r²SCAN single point with band energies (24 atoms, 48 k-points, bands at 4 k-points): 36 s on 4 vCPUs (AMD EPYC).", "Our DFT code, r²SCAN DFPT Γ-point phonons, permittivity and Born charges with their ground state (24 atoms, 32 k-points, further k-points of its own for the field's response): 3.4 min on 16 vCPUs (AMD EPYC).", "pydefect, finite-size charge corrections, 15 runs: 2 to 3 s each on 4 vCPUs, summing to 40 s.", "Its runs, timed or not, include those on the perfect crystal, and the semilocal search for the defect's structures."]}}